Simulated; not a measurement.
{"formula": "Ca4BiAsO", "space_group": "I4mm", "property": "electronic permittivity and Born charges", "method": {"name": "HSE06 perturbation theory, with the ions held, on the structure from r²SCAN", "program": "dft", "known_error": "In our tests of HSE06 on 19 crystals without moments, the electronic permittivity was typically 2% from the measured one, and at worst 35% too low."}, "notes": ["The indices and the reflectance, at normal incidence, hold well below the gap and above the vibrations, and the polarisability is by Clausius and Mossotti's relation. A single permittivity is a mean over directions, and the single index and the reflectance follow from the mean electronic permittivity. The principal indices are listed lowest first, and the birefringence is their spread.", "Tensors have x along a and y in the plane of a and b, and a Born tensor is that of the atom at its site's listed position, with a row for each direction of the field. An element's sites are numbered in the structure's order.", "The structure's stability wasn't tested in HSE06.", "The values leave out spin–orbit coupling.", "The remaining notes are on the crystal's structure and ground state.", "Without spin–orbit coupling, the gap in r²SCAN of a compound of Pb, Bi or Po can be far wider than the real one, as it is in PbTe and Bi₂Te₃.", "With spin–orbit coupling a gap in r²SCAN is usually too narrow, so it needn't be nearer the real one than the gap without."], "caution": "Some of these results are doubtful; see the notes after them.", "structure": {"cell": {"a": 4.613, "c": 16.346}, "sites": [["Ca", "2a", 0, 0, 0], ["Ca", "2a", 0, 0, 0.348], ["Ca", "4b", 0, 0.5, 0.1556], ["Bi", "2a", 0, 0, 0.8023], ["As", "2a", 0, 0, 0.5283], ["O", "2a", 0, 0, 0.142]], "relaxed_in": "r²SCAN", "starting_structure": "a calculated one from the Open Quantum Materials Database"}, "values": {"electronic_permittivity": 7.47, "refractive_index": 2.73, "principal_refractive_indices": [2.68, 2.761, 2.761], "birefringence": 0.081, "reflectance_below_the_gap": 0.216, "electronic_polarisability_Å3_per_formula_unit": 28.4, "electronic_permittivity_tensor": [[7.62, 0, 0], [0, 7.62, 0], [0, 0, 7.18]], "born_charges_e": [{"site": "Ca1", "mean": 2.37, "tensor": [[2.38, 0, 0], [0, 2.38, 0], [0, 0, 2.36]]}, {"site": "Ca2", "mean": 2.19, "tensor": [[2.37, 0, 0], [0, 2.37, 0], [0, 0, 1.83]]}, {"site": "Ca3", "mean": 2.26, "tensor": [[2.6, 0, 0], [0, 1.84, 0], [0, 0, 2.35]]}, {"site": "Bi", "mean": -2.75, "tensor": [[-2.82, 0, 0], [0, -2.82, 0], [0, 0, -2.61]]}, {"site": "As", "mean": -3.14, "tensor": [[-3.01, 0, 0], [0, -3.01, 0], [0, 0, -3.4]]}, {"site": "O", "mean": -3.2, "tensor": [[-3.36, 0, 0], [0, -3.36, 0], [0, 0, -2.88]]}]}, "ground_state": {"method": "r²SCAN", "program": "dft", "energy_above_hull_meV_per_atom": 2, "magnetic_order": "none"}, "notes_on_the_results": {"notes": ["Those differ slightly, which adds to the error of any difference between the runs, and can by itself fail a check.", "The field's first k-mesh was too coarse, so HSE06's response is from a finer one.", "Where the gap without exact exchange is narrow or closed, as it is here, HSE06's electronic permittivity can be far off."]}, "run_times": {"this_property": ["HSE06 single point (7 atoms, 32 k-points): 10 s on 16 vCPUs (AMD EPYC).", "HSE06 DFPT permittivity and Born charges with their ground state (7 atoms, 32 k-points): 3.9 min on 16 vCPUs (AMD EPYC).", "r²SCAN DFPT permittivity and Born charges with their ground state (7 atoms, 32 k-points): 60 s on 4 vCPUs (AMD EPYC).", "r²SCAN DFPT permittivity and Born charges with their ground state (7 atoms, 100 k-points, 600-point k-mesh for the density and further k-points of its own for the field's response): 2.2 min on 4 vCPUs (AMD EPYC).", "HSE06 DFPT permittivity and Born charges with their ground state (7 atoms, 147 k-points, further k-points of its own for the field's response): 5.0 min on 32 vCPUs (AMD EPYC).", "Together these used 4.0 vCPU-hours."]}}